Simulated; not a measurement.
{"formula": "LaN", "space_group": "Fm-3m", "property": "band gap under pressure", "method": {"name": "r²SCAN, from cells of slightly less and more volume with the shape and atoms relaxed, at 0 K", "program": "dft", "known_error": "In our tests of r²SCAN on nine mostly stiff crystals without moments, the gap's dE/d ln V was on average 1.0 eV from the measured one and its dE/dP 7 meV per GPa, though a soft crystal's error per GPa can be many times that."}, "notes": ["The remaining notes are on the crystal's structure and ground state.", "A real form can lie above another if it is made at high pressure or temperature. DFT can also misrank two forms, as r²SCAN puts rutile above anatase, and hcp Co above bcc."], "caution": "The crystal's structure or ground state is in some doubt; see the notes after the results.", "structure": {"cell": {"a": 5.305}, "sites": [["La", "4a", 0, 0, 0], ["N", "4b", 0.5, 0.5, 0.5]], "relaxed_in": "r²SCAN", "starting_structure": "a measured one from the Crystallography Open Database"}, "values": {"gap_slope_with_pressure_meV_per_GPa": -42.2, "gap_slope_with_log_volume_eV": 5.54, "least_direct_gap_slope_with_log_volume_eV": 5.54, "hydrostatic_bulk_modulus_GPa": 131}, "measured": ["The measured bulk modulus is 135 GPa, at 300 K, by high-pressure x-ray diffraction, on a powder (Schneider et al., Journal of Applied Physics, 2012).", "A bulk modulus that is fitted to volumes under pressure depends on how fast the fit lets it rise with pressure, and can be off by several per cent. At room temperature it also tends to lie below its value at 0 K.", "Measured: bulk modulus 135.5 GPa (powder, high-pressure XRD)."], "ground_state": {"method": "r²SCAN", "program": "dft", "energy_above_hull_meV_per_atom": 12, "band_gap_eV": 0.2, "magnetic_order": "none"}, "notes_on_the_results": {"notes": ["With 1% less and more volume (steps of 0.01 in ln V), and the shape and atoms relaxed, the pressure changes by +1.34 and −1.29 GPa, which is a bulk modulus of 131 GPa.", "The r²SCAN gap changes by −56 meV when squeezed and by +55 meV when stretched, so dE/d ln V is 5.54 eV and dE/dP is −42.2 meV per GPa.", "The gap stays direct, so the least direct gap has nearly the same slope.", "The remaining notes are on the crystal's structure and ground state.", "The crystal lies 12 meV per atom above another structure of this formula, one from our own calculations in space group I4mm.", "In r²SCAN, a gap as narrow as this crystal's is often half the real one, or less."]}, "run_times": {"this_property": ["r²SCAN relaxation in a fixed cell, 3 runs (2 atoms, 1,024 k-points, 1 step): 4 to 5 s each on 4 vCPUs (AMD EPYC), summing to 13 s.", "r²SCAN single point with band energies, 3 runs (2 atoms, bands at 108 k-points): from 4 s (9×9×9 k-mesh) to 4 s (8×8×8 k-mesh) on 4 vCPUs (AMD EPYC), summing to 12 s.", "Together these used 1.7 vCPU-minutes."]}}